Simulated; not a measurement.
{"formula": "Rh6PdPt", "space_group": "P4/mmm", "property": "optical response and colour of a metal", "method": {"name": "r²SCAN", "program": "dft", "known_error": "In our tests on 21 metals, its reflectance near 633 nm missed the measured one by 4 percentage points in the median, but by 19 to 28 in copper, TiN and AuAl₂, and in an earlier test by 38 in VN."}, "notes": ["The spectrum is that of independent particles, without local fields or spin–orbit coupling. The free electrons' damping isn't calculated, but taken as 0.1 eV. The transitions between bands are smeared by 0.1 eV, and their lifetimes, which would smooth peaks and dips, are left out.", "A reflectance is a flat surface's at normal incidence, and the colour is that of its mirror reflection in daylight. They and ε are means over polarisations. The film is free-standing and has that mean ε, and the sunlight is AM1.5G. The sphere is far smaller than the wavelength, and a value for a range is a mean over photon energy. The dip is the lowest clear local minimum from 390 to 750 nm, and its place is only rough.", "The lowest plasmon is taken as the first energy at which ε₁ rises through zero with an ε₂ under 2, or under 5 if that zero is sharp. The strongest peak of energy loss can lie far higher. Over 8 eV ε₁ often grazes zero, so the plasmon can be many eV wide, and another zero could have counted. Its energy hasn't been tested against measurement."], "structure": {"cell": {"a": 3.833, "c": 7.653}, "sites": [["Rh", "1a", 0, 0, 0], ["Rh", "1b", 0, 0, 0.5], ["Rh", "4i", 0, 0.5, 0.2511], ["Pd", "1c", 0.5, 0.5, 0], ["Pt", "1d", 0.5, 0.5, 0.5]], "relaxed_in": "r²SCAN", "starting_structure": "a calculated one from the Alexandria database"}, "values": {"unscreened_plasma_energy_of_free_electrons_eV": 7.69, "least_unscreened_plasma_energy_over_polarisations_eV": 7.4, "polarisation_of_plasmon_and_onset": "none, as they are those of the mean ε", "lowest_plasmon_eV": 8.68, "interband_onset_eV": null, "reflectance_percent": {"450 nm": 77, "550 nm": 81, "633 nm": 81, "650 nm": 81}, "permittivity_at_633_nm": {"ε1": -34, "ε2": 30}, "dip_in_reflectance": {"wavelength_nm": 420, "reflectance_percent": 76}, "interband_ε2": {"0.5 eV": 154, "0.75 eV": 80, "1 eV": 61, "1.25 eV": 51, "1.5 eV": 40, "2 eV": 28, "3 eV": 15, "5 eV": 3.8}, "plasmonic_quality_−ε1/ε2_at_633_nm": 1.1, "colour_CIELAB": {"L*": 92, "a*": 0, "b*": 2, "C*": 2}, "sunlight_absorbed_by_an_opaque_piece_percent": 16, "daylight_through_a_10_nm_film_percent": 12, "width_of_hyperbolic_range_eV": 0.0, "absorption_of_a_small_sphere_in_water_um2_per_um3": {"400 to 700 nm": 6.8, "700 to 1350 nm": 1.4}, "mean_interband_ε2_from_800_to_2500_nm": 69}, "ground_state": {"method": "r²SCAN", "program": "dft", "energy_above_hull_meV_per_atom": 54, "magnetic_order": "none"}, "notes_on_the_results": {"notes": ["The free electrons' plasma energy is 7.69 eV (7.8 across c and 7.4 along c). With the transitions between bands, the lowest plasmon lies at 8.68 eV, where the mean ε₁ rises through zero and ε₂, with the free electrons' part, is 1.5.", "The mean ε₂ of the transitions between bands is already over 1 at 0.3 eV, the lowest energy that is looked at, so no onset is given. A clear window, in which it stays under 1 just above the plasmon, is looked for only where the plasmon lies under 5 eV.", "The absorption of a small sphere of it in water has no strong, clear peak between 0.5 and 5 eV, but rises to 109 μm² per μm³ by 5 eV. The sphere's plasmon needs ε₁ near −3.5 and a small ε₂."]}, "run_times": {"this_property": ["r²SCAN single point with independent-particle optics (8 atoms, 512 k-points, 148 bands, k·p interpolation between the k-points): 3.6 min on 4 vCPUs (Intel Xeon)."]}}